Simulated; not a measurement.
{"property": "binding energies and charge levels of a defect pair", "host": "wurtzite ZnO", "formula": "ZnO", "space_group": "P6_3mc", "defect": "Al on a site of Zn next to N on a site of O", "symbol": "Al_Zn–N_O", "method": "The defects' values and the gaps are calculated by DFT, and not measured. The main ones are the hybrid HSE06's, with PBE0's and r²SCAN's beside them where those were obtained. The program is the DFT code, a plane-wave PAW code, at 420 eV, with one mean-value k-point in each supercell. In every functional the cell is held at r²SCAN's lattice, and the host's sites and the distances between them are r²SCAN's. At each charge r²SCAN relaxed many starts in the small cell (sites, bonds made or broken, spins and random moves), and the best of those in the main cell. HSE06 then relaxed the best few at the charges that might be stable, with further starts where a carrier might settle on one atom. PBE0, whose gap is wider, relaxed HSE06's lowest states again. Charged cells have Kumagai and Oba's correction (Phys. Rev. B 89, 195205), by our own code, with the static permittivity. Band edges are the perfect crystal's in the same functional, a hybrid's from a coarse mesh plus r²SCAN's change to a fine one, and they aren't shifted to the measured gap. As a check of the size, r²SCAN's lowest structures were relaxed again in the large cell. There is no spin–orbit coupling, dispersion term or vibrational energy. Each run's spin is collinear and fixed. Open shells with no net spin were tried only on dangling bonds in a covalent crystal, or where some moments had turned over by themselves. Holes on separate anions were mostly tried only with parallel spins, so their net spin is undecided.", "known_error": "Against 60 measured levels of pairs, most of them in Si and none a deep one in an oxide, this method's HSE06 missed by 0.09 eV on average and by at most 0.42, so close levels or spins may be in the wrong order, and 14 of the 60 came out metastable or at or beyond a band's edge. Against 18 measured binding energies HSE06 missed by 0.21 eV on average and by at most 0.74, nearly always binding too strongly. Other functionals' values weren't checked against measurements. Levels in wide-gap oxides and nitrides are probably less sure, since they move with the share of exact exchange. The large cell moved about 95% of r²SCAN's levels and bindings by 0.09 eV or less, though it tends to move a layered host's further. Searching 61 defects again, with three times the random moves, found a lower state in HSE06 for 5 of them, by 0.2 to 0.5 eV, and at 7 of 183 stable charges.", "definitions": "The two parts are nearest neighbours of their kinds of site, and an interstitial lies beside its partner or on an atom beside it. A binding energy is the separate parts' energy less the pair's, so it's positive where they attract. At a fixed charge the parts share it in the cheapest way that their counted states allow, which may leave a hole (h⁺) or an electron (e⁻) to the crystal. At a given Fermi level each has its own stable charge, and electrons come and go at that level. A neutral defect is the lowest of its neutral state and its charged ones with their carriers given to the crystal, at the band's edge or self-trapped. Each charge has the lowest sites, shape and spin that were found for it, so a level may join states on unlike sites. Levels are thermodynamic. Stable charges, structures and unlabelled values are HSE06's. A level at or just beyond an edge is of a localised state, and may lie inside the real gap, above all where HSE06's is too narrow. Another functional's values are for the same charges, from its own valence band, and may lie outside its own gap. They're left out where no such state was obtained in it, or its lowest isn't counted. A state isn't counted if a carrier has over 30% of its weight spread on the far half of the atoms, so shallow, hydrogen-like levels are missing, and such a donor or acceptor shows as charged across the gap. Nor is one in which the host breaks down at an extreme charge, by joining its anions with more holes than the parts bring or by further atoms leaving their sites, though most that have a milder charge's shape do count, as do most pairs with v_O at +2. Such states weren't searched in full. A state's energy is its cell's less the perfect cell's, with its electrons exchanged at the valence band's top and no reservoir for its atoms. Its nearest atoms are in Å from its middle. An atom's moment is the spin in its share of the cell, which can be a neighbour's dangling bond's. A small v is a vacancy.", "notes_with_values_in_HSE06_unless_they_name_another_method": ["Some of these results are doubtful; see the notes after them."], "band_gap_eV": {"HSE06": 2.53, "PBE0": 3.21, "r2SCAN": 1.24}, "binding_energies": {"at_fixed_charge": [{"reaction": "Al_Zn(+1) + N_O(0) → Al_Zn–N_O(+1)", "binding_eV": {"HSE06": -0.08, "PBE0": -0.08, "r2SCAN": -0.07, "r2SCAN_in_the_large_cell": -0.06}}, {"reaction": "Al_Zn(+1) + N_O(-1) → Al_Zn–N_O(0)", "binding_eV": {"HSE06": 0.7, "PBE0": 0.7, "r2SCAN": 0.63, "r2SCAN_in_the_large_cell": 0.62}}], "by_fermi_level_in_HSE06": [{"fermi_level": "the valence band's top", "reaction": "Al_Zn(+1) + N_O(+3) + 3 e⁻ → Al_Zn–N_O(+1)", "binding_eV": {"HSE06": -1.56}}, {"fermi_level": "mid-gap", "reaction": "Al_Zn(+1) + N_O(0) + e⁻ → Al_Zn–N_O(0)", "binding_eV": {"HSE06": 0.57}}, {"fermi_level": "the conduction band's bottom", "reaction": "Al_Zn(+1) + N_O(-1) → Al_Zn–N_O(0)", "binding_eV": {"HSE06": 0.7}}], "between_neutral_defects_in_HSE06": {"binding_eV": {"HSE06": 1.84}, "with_their_carriers_in_the_crystal": ["Al_Zn(+1)"]}, "further_apart_in_r2SCAN": {"charge": 0, "about": "Some pairings beyond nearest neighbours, on the nearest pair's kinds of site, each relaxed once at its spin, with no search. A negative energy means that it's bound more strongly.", "pairings": [{"sites_apart_Å": 3.23, "energy_above_the_nearest_pair_eV": {"r2SCAN": 0.23}}, {"sites_apart_Å": 3.79, "energy_above_the_nearest_pair_eV": {"r2SCAN": 0.23}}, {"sites_apart_Å": 3.79, "energy_above_the_nearest_pair_eV": {"r2SCAN": 0.25}}, {"sites_apart_Å": 4.57, "energy_above_the_nearest_pair_eV": {"r2SCAN": 0.25}}]}}, "stable_charges_in_HSE06": [1, 0], "charge_transition_levels": [{"transition": "(+1/0)", "above_valence_band_eV": {"HSE06": 0.61, "PBE0": 0.98, "r2SCAN": -0.05, "r2SCAN_in_the_large_cell": -0.04}, "below_conduction_band_in_HSE06_eV": 1.92}], "parts_alone": {"Al_Zn": {"stable_charges_in_HSE06": [1], "charge_transition_levels": []}, "N_O": {"stable_charges_in_HSE06": [3, 0, -1], "charge_transition_levels": [{"transition": "(+3/0)", "above_valence_band_eV": {"HSE06": 0.49, "PBE0": 0.86, "r2SCAN": -0.55, "r2SCAN_in_the_large_cell": -0.56}, "below_conduction_band_in_HSE06_eV": 2.04}, {"transition": "(0/-1)", "above_valence_band_eV": {"HSE06": 1.39, "PBE0": 1.76, "r2SCAN": 0.65, "r2SCAN_in_the_large_cell": 0.64}, "below_conduction_band_in_HSE06_eV": 1.14}], "levels_of_metastable_charges_between": [{"transition": "(+3/+2)", "above_valence_band_eV": {"HSE06": 0.79, "PBE0": 1.16}, "below_conduction_band_in_HSE06_eV": 1.74}, {"transition": "(+2/+1)", "above_valence_band_eV": {"HSE06": 0.33, "PBE0": 0.7}, "below_conduction_band_in_HSE06_eV": 2.2}, {"transition": "(+1/0)", "above_valence_band_eV": {"HSE06": 0.35, "PBE0": 0.72, "r2SCAN": -0.1, "r2SCAN_in_the_large_cell": -0.1}, "below_conduction_band_in_HSE06_eV": 2.18}]}}, "states": [{"method": "HSE06", "charge": 2, "stable_for_fermi_levels_eV": null, "net_spin_μB": 2, "structure": "One N lies on a 4-fold site of O, with 1 Al at 1.93 Å and 3 Zn at 2.16 to 2.28 Å. One Al lies on a 4-fold site of Zn, with 3 O at 1.77 Å and 1 N at 1.93 Å. Those two atoms are 1.93 Å apart. Its largest moments, in μB, are 1.42 on N.", "energy_eV": {"HSE06": 2961.578}, "of_which_Kumagai_Oba_correction_eV": 0.678}, {"method": "HSE06", "charge": 1, "stable_for_fermi_levels_eV": [0.0, 0.61], "net_spin_μB": 1, "structure": "One N lies on a 4-fold site of O, with 1 Al at 1.87 Å and 3 Zn at 2.00 to 2.15 Å. One Al lies on a 4-fold site of Zn, with 3 O at 1.79 Å and 1 N at 1.87 Å. Those two atoms are 1.87 Å apart. Its largest moments, in μB, are 0.71 on N.", "energy_eV": {"HSE06": 2961.221}, "of_which_Kumagai_Oba_correction_eV": 0.162, "nearest_atoms": ["N 0.00 0.89 -0.28", "Al 0.00 -0.89 0.28", "O 1.48 -1.72 -0.30", "O -1.48 -1.72 -0.30", "O 0.00 -0.86 2.06", "Zn 1.63 1.95 0.20", "Zn -1.63 1.95 0.19", "Zn 0.00 1.09 -2.42"], "next_state_found": {"method": "HSE06", "higher_by_eV": {"HSE06": 0.03}, "net_spin_μB": 1, "structure": "One Al lies on a 4-fold site of Zn, with 3 O at 1.79 Å and 1 N at 1.87 Å. One N lies on a 4-fold site of O, with 1 Al at 1.87 Å and 3 Zn at 1.98 to 2.09 Å. Those two atoms are 1.87 Å apart. Its largest moments, in μB, are 0.69 on N."}}, {"method": "HSE06", "charge": 0, "stable_for_fermi_levels_eV": [0.61, 2.53], "net_spin_μB": 0, "structure": "One Al lies on a 4-fold site of Zn, with 1 N at 1.80 Å and 3 O at 1.81 to 1.82 Å. One N lies on a 4-fold site of O, with 1 Al at 1.80 Å and 3 Zn at 1.94 to 1.95 Å. Those two atoms are 1.80 Å apart.", "energy_eV": {"HSE06": 2961.833}, "of_which_Kumagai_Oba_correction_eV": 0, "nearest_atoms": ["Al -0.74 0.43 0.28", "N 0.74 -0.43 -0.28", "O -0.79 2.15 -0.28", "O -2.26 -0.39 -0.28", "O -0.79 0.46 2.10", "Zn 0.85 -2.29 0.26", "Zn 2.41 0.40 0.26", "Zn 0.86 -0.49 -2.23"], "next_state_found": {"method": "HSE06", "higher_by_eV": {"HSE06": 0.02}, "net_spin_μB": 0, "structure": "One Al lies on a 4-fold site of Zn, with 1 N at 1.81 Å and 3 O at 1.81 Å. One N lies on a 4-fold site of O, with 1 Al at 1.81 Å and 3 Zn at 1.94 Å. Those two atoms are 1.81 Å apart."}}], "search": {"charges_tried": [-2, -1, 0, 1, 2], "r2SCAN_relaxations_in_the_small_cell": 213, "r2SCAN_relaxations_in_the_main_cell": 12, "HSE06_relaxations": 10}, "host_crystal": {"lattice": "relaxed in r²SCAN", "primitive_cell_Å": ["3.2351 0.0000 0.0000", "-1.6176 2.8017 0.0000", "0.0000 0.0000 5.2112"], "atoms_Å": ["Zn 0.0000 1.8678 5.2096", "Zn 1.6176 0.9339 2.6040", "O 0.0000 1.8678 1.9767", "O 1.6176 0.9339 4.5823"], "static_permittivity_in_r2SCAN_xx_yy_zz": [8.8, 8.8, 9.7], "supercells": {"small": {"atoms": 72, "nearest_image_Å": 10}, "main": {"atoms": 140, "nearest_image_Å": 12.4, "matrix": [[2, 4, -1], [1, -3, -1], [-4, -3, -1]], "k_point": [0.23, -0.23, 0.25]}, "large": {"atoms": 280, "nearest_image_Å": 16}}}, "notes_on_the_results": {"notes_with_values_in_HSE06_unless_they_name_another_method": ["N_O(+3) has more of the host's atoms off their sites than at -1, so its further carriers may be held by the rearranged host as much as by the defect."]}, "run_times": ["search of many r²SCAN relaxations, four at a time, in the small cell, 8 runs (72 atoms): 296 to 949 s each on 16 vCPUs (AMD EPYC).", "r²SCAN relaxation, in the main cell, 18 runs: 39 to 273 s each on 8 vCPUs (AMD EPYC).", "HSE06 band edges, in the primitive cell (4 atoms): 8 s on 32 vCPUs (AMD EPYC).", "r²SCAN band edges, in the primitive cell, 2 runs (4 atoms): 5 to 10 s each on 32 vCPUs (AMD EPYC).", "HSE06 relaxation, in the main cell, 11 runs: 5 to 29 s each on one H100.", "r²SCAN relaxation, in the large cell: 57 s on 32 vCPUs (AMD EPYC).", "r²SCAN relaxation, in the large cell, 2 runs: 6 to 18 s each on one H100.", "PBE0 relaxation, in the main cell, 3 runs: 5 to 11 s each on one H100.", "PBE0 band edges, in the primitive cell (4 atoms): 7 s on 32 vCPUs (AMD EPYC)."]}